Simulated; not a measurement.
{"formula": "Ti2MoTc3", "space_group": "P4/mmm", "property": "electric field gradients and quadrupole couplings", "method": {"name": "r²SCAN", "program": "dft", "known_error": "In our tests on 74 crystals, 83 quadrupole couplings of various elements lay typically 10% from the measured ones, and within 25% four times in five, though small ones can be far off."}, "notes": ["The gradients are for atoms at rest. Vzz is the tensor's principal value of largest size. A coupling is the size of eQVzz/h, for the isotope's tabulated quadrupole moment Q (Stone, IAEA, INDC(NDS)-0833, 2021). A site's number counts its element's sites in the structure's order."], "values": {"sites": {"Ti": {"Vzz_1e21_V_per_m2": 0.34, "asymmetry": 0.0, "Vzz_axis": "along c", "isotope": "49Ti", "quadrupole_coupling_size_MHz": 2.06, "highest_NQR_line_MHz": 0.441}, "Mo": {"Vzz_1e21_V_per_m2": -0.68, "asymmetry": 0.0, "isotope": "95Mo", "quadrupole_coupling_size_MHz": 0.359, "highest_NQR_line_MHz": 0.108}, "Tc1": {"Vzz_1e21_V_per_m2": null}, "Tc2": {"Vzz_1e21_V_per_m2": -0.99, "asymmetry": 0.0, "isotope": "99Tc", "quadrupole_coupling_size_MHz": 3.09, "highest_NQR_line_MHz": 0.515}}}, "structure": {"cell": {"a": 3.094, "c": 9.302}, "sites": [["Ti", "2g", 0, 0, 0.337], ["Mo", "1a", 0, 0, 0], ["Tc", "1d", 0.5, 0.5, 0.5], ["Tc", "2h", 0.5, 0.5, 0.1642]], "relaxed_in": "r²SCAN", "starting_structure": "a calculated one from the Open Quantum Materials Database"}, "ground_state": {"method": "r²SCAN", "program": "dft", "energy_above_hull_meV_per_atom": 20, "magnetic_order": "none"}, "notes_on_the_results": {"notes": ["In 10²¹ V/m², Vzz comes out as +0.16 (asymmetry 0.00) at Tc1. That isn't given as a value, since it changes much with the k-points.", "At Mo and Tc2, a coarser mesh of k-points may change the gradient by up to a quarter, or by 0.04 × 10²¹ V/m² where it is small.", "The remaining notes are on the crystal's structure and ground state.", "The crystal lies 20 meV per atom above another structure of this formula, one built by analogy with a form of Ti₂ReTc₃, in space group Cmmm."]}, "run_times": {"this_property": ["r²SCAN single point with electric field gradients (6 atoms, 4,332 k-points): 15 s on 16 vCPUs (Intel Xeon).", "r²SCAN single point with electric field gradients (6 atoms, 2,250 k-points): 45 s on 4 vCPUs (Intel Xeon).", "Together these used 7.0 vCPU-minutes."]}}